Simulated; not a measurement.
{"formula": "ScIrZn", "space_group": "Cmcm", "property": "relaxed structure and formation energy", "method": {"name": "r²SCAN", "program": "our DFT code", "known_error": "On alloys and other crystals with few anions or none in our tests, it missed measured formation enthalpies by 0.05 eV per atom and volumes by 1.5% on average. Its competing phases and elements may have used any of our builds. Put on one zero, their energies agreed within 0.13 meV per atom in nine of ten, but about one magnetic run in fifty ended in another state."}, "notes": ["A learned potential took the relaxation's first steps, and DFT finished it. No distortion of lower symmetry was looked for, except any that an order of spins or orbitals brings, so the crystal may be unstable against one.", "The values with spin–orbit coupling rest on a further run, with no atom moved. All the others leave it out. In our tests on six compounds, our DFT code and VASP differed by 0.01 eV per atom on average in the coupling's effect on the formation energy.", "The hull is built from a list of measured and predicted phases of these elements, in the same method. Most of those were relaxed by a learned potential and then loosely by DFT, which in a few left the potential's cell as it was.", "In our tests the cohesive energies of 22 transition metals missed by 0.4 eV per atom on average, and a compound carries its elements' errors in proportion.", "The states at the Fermi level are averaged over about 0.1 eV.", "The formation energy is relative to hcp Sc (ferromagnetic in r²SCAN, unlike the real metal; the moments lower that metal by about 40 meV per Sc atom), fcc Ir and hcp Zn.", "Our list of phases has no other structure of this formula, so none was compared."], "values": {"formation_energy_eV_per_atom": -0.756, "energy_above_hull_meV_per_atom": 64, "cohesive_energy_eV_per_atom": 4.96, "band_gap_eV": 0.0, "states_at_fermi_level_per_eV_per_atom": 0.53, "unenhanced_sommerfeld_coefficient_mJ_per_K2_per_mol_of_atoms": 1.26, "density_g_per_cm3": 10.02, "volume_Å3_per_atom": 16.71, "magnetic_order": "none", "formation_energy_with_spin_orbit_eV_per_atom": -0.743, "band_gap_with_spin_orbit_eV": 0.0, "states_at_fermi_level_with_spin_orbit_per_eV_per_atom": 0.54, "dimensions_of_bonding": 3, "is_polar": false, "nearest_neighbours_Å": {"Ir–Zn": 2.59, "Sc–Ir": 2.74}, "neighbours": {"Sc": "5 Ir (2 at 2.74, 1 at 2.80 and 2 at 2.88 Å), 6 Zn (2 at 2.94 and 4 at 3.15 Å) and 4 Sc at 3.41 Å", "Ir": "4 Zn at 2.59 Å, 5 Sc (2 at 2.74, 1 at 2.80 and 2 at 2.88 Å) and 2 Ir at 3.12 Å", "Zn": "4 Ir at 2.59 Å, 2 Zn at 2.64 Å and 6 Sc (2 at 2.94 and 4 at 3.15 Å)"}, "lowest_mixture_of_other_formulas": [{"formula": "ScIr", "space_group": "Pm-3m", "share_of_atoms": 0.5, "formation_energy_eV_per_atom": -1.122, "structure_is_from": "the Materials Project"}, {"formula": "ScIrZn4", "space_group": "F-43m", "share_of_atoms": 0.5, "formation_energy_eV_per_atom": -0.517, "structure_is_from": "Alexandria"}], "energy_above_that_mixture_meV_per_atom": 64}, "structure": {"cell": {"a": 4.128, "b": 9.208, "c": 5.277}, "sites": [["Sc", "4c", 0, 0.2857, 0.25], ["Ir", "4c", 0, 0.59, 0.25], ["Zn", "4a", 0, 0, 0]], "relaxed_in": "r²SCAN", "before_relaxation": {"source": "a calculated one, made by putting other elements into a structure from the Materials Project or the Crystallography Open Database and relaxing it with the learned potential PET-OMat", "space_group": "Cmcm", "cell": {"a": 4.166, "b": 9.348, "c": 5.267}, "sites": [["Sc", "4c", 0, 0.2861, 0.25], ["Ir", "4c", 0, 0.5924, 0.25], ["Zn", "4a", 0, 0, 0]]}}, "notes_on_the_results": {"notes": ["No lower state came from starting with parallel or opposed spins."]}, "run_times": {"relaxation_and_ground_state": ["The learned potential PET-MAD, first guess at the structure, which DFT may not use (6 atoms): 14 s on 4 vCPUs (AMD EPYC).", "Our DFT code, r²SCAN single point, 11 runs: from 7 s (6 atoms, 420 k-points, light settings) to 25 s (12 atoms, 160 k-points, spin-polarised, light settings) on 4 vCPUs (AMD EPYC), summing to 2.5 min.", "Our DFT code, r²SCAN single point, 2 runs (12 atoms, spin-polarised, light settings): 13 s (210 k-points) and 19 s (192 k-points) on 16 vCPUs (AMD EPYC).", "Our DFT code, r²SCAN relaxation (6 atoms, 384 k-points, 7 steps): 19 s on 4 vCPUs (AMD EPYC).", "Our DFT code, r²SCAN single point with band energies (6 atoms, 480 k-points, bands at 357 k-points): 9 s on 16 vCPUs (AMD EPYC).", "Our DFT code, r²SCAN single point with density of states (6 atoms, 300 k-points, 2,400-point k-mesh for the density of states): 7 s on 16 vCPUs (AMD EPYC).", "Our DFT code, r²SCAN+SOC single point with density of states (6 atoms, 300 k-points, 2,400-point k-mesh for the density of states): 21 s on 16 vCPUs (AMD EPYC).", "Together these used 31 vCPU-minutes."]}}